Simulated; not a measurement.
{"formula": "MgZn3O4", "space_group": "Cm", "property": "point defect", "of": {"defect": "Al on Zn's site", "site": ["Zn", "2a", 0.7481, 0, 0.4147]}, "method": {"name": "DD-RSH-CAM supercell at one k-point, with the atoms held where r²SCAN left them after a search in PBEsol, and corrected for its size", "program": "VASP 6.6.1, with our DFT code for the band gap and the permittivities, and pydefect 0.10.1 for the correction", "known_error": "Seventeen donors' levels were 0.19 eV from measured ones on average, but the six deeper than 0.1 eV were 0.4 off and the worst 1.7."}, "notes": ["Only the nearest neighbours are listed, so longer bonds may be left out.", "The remaining notes are on the crystal's structure and ground state.", "The gap of an oxide of Zn, Cd, In or tetravalent Sn in r²SCAN is often half the real one."], "caution": "Some of these results are doubtful; see the notes after them.", "structure": {"cell": {"a": 11.784, "b": 3.25, "c": 5.609, "beta": 118.43}, "sites": [["Mg", "2a", 0, 0, 0], ["Zn", "2a", 0.2474, 0, 0.9094], ["Zn", "2a", 0.4985, 0, 0.495], ["Zn", "2a", 0.7481, 0, 0.4147], ["O", "2a", 0.0565, 0, 0.7219], ["O", "2a", 0.3064, 0, 0.3042], ["O", "2a", 0.5571, 0, 0.2204], ["O", "2a", 0.8096, 0, 0.8084]], "relaxed_in": "r²SCAN", "starting_structure": "a calculated one from the Materials Project"}, "values": {"host_band_gap_eV": 4.74, "stable_charges": [1, 0], "transition_levels": [{"charges": "+1/0", "above_valence_band_eV": 4.68, "below_conduction_band_eV": 0.05, "kind": "shallow donor"}]}, "ground_state": {"method": "r²SCAN", "program": "our DFT code", "energy_above_hull_meV_per_atom": 25, "magnetic_order": "none"}, "notes_on_the_results": {"notes": ["Charges from +1 to −1 were calculated, in a supercell of 72 atoms whose images lie 9.8 Å apart. There, at one mean-value k-point, away from Γ, VASP relaxed ten defect structures with PBEsol, and then, with r²SCAN, the best at each charge that the defect held. A relaxation stops, often at its first step in the second functional, once it is predicted to gain under 4 meV more in the first or 8 meV in the second, and that gain is counted. One that runs out of steps may have up to 50 meV left. The size correction (after Kumagai and Oba) uses a static permittivity of 7.6 to 8.6 by axis. Of three sites it is on the one that is lowest at a charge of +1, by 0.02 and 0.03 eV in PBEsol. Its other charges were started only there, and on another site its levels may differ.", "VASP then ran DD-RSH-CAM on two of the defect's structures and on the perfect cell, with the atoms held. Those are the states that were stable in r²SCAN or might become so, and the hybrid hasn't tested any other charge. The valence-band top is the perfect cell's highest level, moved by r²SCAN's step from its k-point to the true top, and the gap of 4.7 eV is DD-RSH-CAM's by our DFT code. DD-RSH-CAM's share of exact exchange falls from 100% at short range to 26% at long range, which is the inverse of the crystal's electronic permittivity, and is half way between at 0.3 Å.", "As the Fermi level rises through the gap, the defect's charge goes from +1 to 0. (+1/0) is shallow: no deeper state of its electron was found, and a hydrogen-like model with a calculated band mass of 0.25 free-electron masses binds it by roughly 0.054 eV. No negative state was found to be stable in the gap.", "Counting from the valence-band top, the study from r²SCAN's energies, in HSE06's gap of 3.1 eV, has (+1/0) shallow, about 0.054 eV from the conduction-band bottom by a hydrogen-like model.", "At a charge of +1, it has 4 O at 1.79 Å, where Zn had 4 O at 1.97 Å.", "In DD-RSH-CAM some of the charge is in a band at a charge of 0, so that state is left out.", "At a charge of −1 the extra electrons spread widely from each of the search's usual starting structures that settled in PBEsol, whose conduction band lies too low. So four distorted starting structures were relaxed again at a k-point where that band lies 0.98 eV higher. None gave a settled structure with those electrons localised in the gap. A DX centre isn't ruled out.", "These further numbers aren't settled. A state at a charge of 0 isn't counted, since some of the charge is in a band. If it is counted, then by DD-RSH-CAM's own states, at +1 and 0, (+1/0) lies 0.08 eV inside the conduction band. The energy of so spread an electron depends on the cell. At its one k-point, the perfect crystal's lowest empty level lies 0.84 eV above the conduction-band bottom, and the electron gains up to 0.49 eV by exchange with itself.", "A shallow level's depth isn't the hybrid's own, since the model takes its mass and permittivity from the study in r²SCAN. In our tests on nine oxides of Zn, Cd or main-group metals, DD-RSH-CAM's gap was always wider than the measured one, by 0.7 eV on average. So this gap may be too wide, and levels may lie nearer one edge or both than is given."]}, "run_times": {"this_property": ["Our DFT code, r²SCAN DFPT permittivity and Born charges with their ground state (8 atoms, 160 k-points, further k-points of its own for the field's response): 32 s on 16 vCPUs (AMD EPYC).", "Our DFT code, RPA@r²SCAN dielectric matrix at one q-point with its ground state (8 atoms, 6 k-points, 848 empty bands, 150 eV screening cutoff): 21 s on 4 vCPUs (AMD EPYC).", "Our DFT code, DD-RSH-CAM single point (8 atoms, 108 k-points): 32 s on 16 vCPUs (AMD EPYC).", "Our DFT code, DD-RSH-CAM's screened stand-in single point with band energies (8 atoms, 108 k-points, bands at 1 k-point): 34 s on 16 vCPUs (AMD EPYC).", "Our DFT code, r²SCAN single point (8 atoms, 96 k-points): 5 s on 4 vCPUs (AMD EPYC 9R45).", "Our DFT code, HSE06 single point with band energies (8 atoms, 108 k-points, bands at 1 k-point): 26 s on 16 vCPUs (AMD EPYC).", "Our DFT code, r²SCAN single point with band energies (8 atoms, 225 k-points, bands at 4 k-points): 7 s on 4 vCPUs (Intel Xeon 6975P-C).", "Our DFT code, r²SCAN DFPT Γ-point phonons, permittivity and Born charges with their ground state (8 atoms, 160 k-points, further k-points of its own for the field's response): 1.8 min on 4 vCPUs (AMD EPYC 9R45).", "pydefect, finite-size charge corrections, 10 runs: 2 to 3 s each on 4 vCPUs (AMD EPYC), summing to 24 s.", "Its runs, timed or not, include those on the perfect crystal, and the semilocal search for the defect's structures."]}}